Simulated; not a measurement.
{"formula": "KNp2S4", "space_group": "P2/m", "property": "magnetic ground state among collinear orders", "method": {"name": "r²SCAN+rVV10", "program": "dft", "known_error": "On compounds of Ce, Yb and the actinides in our tests, it told rightly whether a magnet has a net moment or is an antiferromagnet in 29 of 41, and gave moments to 30 of 43 that have no magnetic order."}, "notes": ["The moments are spins alone, and a site's is that within a sphere whose radius is about 0.4 of its atom's shortest bond.", "A label such as Np1 counts that element's sites, in the structure's order.", "The values with spin–orbit coupling rest on a further run, with no atom moved and the spins started along c. All the others leave it out. A small change in an actinide's spin doesn't show that the coupling matters little.", "The polarisation is averaged over about 0.1 eV.", "A partly filled 5f shell has several states in r²SCAN, and a calculation can end in one that is up to 0.1 eV per atom above the lowest, with another gap and another ranking of the magnetic orders.", "The moments on neptunium are the spins alone, without the orbital moment, which opposes the spin and is usually as large or larger. The real moments on neptunium, and their order, may be quite different, or they may vanish.", "r²SCAN+rVV10 can give a metal moments that are too large, or that the real one lacks, and can choose the wrong order."], "caution": "Some of these results are doubtful; see the notes after them.", "values": {"magnetic_order": "ferromagnetic", "kind_of_order_is_decided_in_this_method": false, "net_moment_μB_per_formula_unit": 7.0, "magnetisation_T": 0.39, "site_moments_μB": {"Np1": 3.12, "Np2": 3.49, "S1": -0.07, "S2": -0.07}, "spin_polarisation_at_fermi_level_percent": 100, "whole_band_gap_of_the_insulating_spin_eV": 3.01, "with_spin_orbit": {"sizes_of_spin_moments_μB": {"Np": {"from": 2.97, "to": 3.33}}, "net_spin_moment_μB_per_formula_unit": 6.74}, "without_it_on_the_same_k_points": {"sizes_of_spin_moments_μB": {"Np": {"from": 3.12, "to": 3.48}}, "net_spin_moment_μB_per_formula_unit": 7.0}, "list_of_orders": [{"order": "parallel spins", "energy_meV_per_magnetic_atom": 0}, {"order": "spins opposed in none of the Np1–Np2 pairs at 4.06 Å, none of the Np2–Np2 pairs at 4.08 Å and half of the Np1–Np2 pairs at 7.73 Å", "energy_meV_per_magnetic_atom": 0.0}, {"order": "spins opposed in none of the Np1–Np2 pairs at 4.06 Å, none of the Np2–Np2 pairs at 4.08 Å and all of the Np1–Np2 pairs at 7.73 Å", "energy_meV_per_magnetic_atom": 0.0}, {"order": "spins opposed in all of the Np1–Np2 pairs at 4.06 Å, none of the Np2–Np2 pairs at 4.08 Å and none of the Np1–Np2 pairs at 7.73 Å", "energy_meV_per_magnetic_atom": 58}]}, "structure": {"cell": {"a": 7.026, "b": 4.079, "c": 7.726, "beta": 107.71}, "sites": [["K", "1a", 0, 0, 0], ["Np", "1f", 0, 0.5, 0.5], ["Np", "1g", 0.5, 0, 0.5], ["S", "2m", 0.2246, 0, 0.6928], ["S", "2n", 0.2601, 0.5, 0.3023]], "relaxed_in": "r²SCAN+rVV10", "starting_structure": "a calculated one from the Alexandria database"}, "ground_state": {"method": "r²SCAN+rVV10", "program": "dft", "energy_above_hull_meV_per_atom": 54}, "notes_on_the_results": {"notes": ["By their coarse meshes of k-points, the list's energies can be several meV off.", "The magnetic order is undecided, since the lowest states are too close to rank with confidence. One of them has opposed spins and no net moment, and the values are for another.", "This is the lowest state found from 11 collinear starts. The list's distances and energies, per Np, are from rougher runs with fewer k-points, on the structure relaxed from parallel spins. With the full k-points, and relaxed only where that promised a gain, the best other state (spins opposed in none of the Np1–Np2 pairs at 4.06 Å, none of Np2–Np2 at 4.08 Å and all of Np1–Np2 at 7.73 Å) lies within 0.1 meV per Np of it. An order that turns over less often, as with two layers up and two down, or unevenly, as with one spin in four, lies closer to parallel spins, at 0.0 meV per Np with the full k-points, but isn't counted as the best other state. The list leaves out further states, from +29 up.", "It is a half-metal, with its gap in the minority spin. r²SCAN puts the filled 5f levels of neptunium too high and the empty ones too low, which can close a gap, and then makes its magnetic order and spin polarisation unreliable."]}}